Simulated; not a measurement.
{"formula": "CuSeO4", "space_group": "Pnma", "property": "Bader charges", "method": {"name": "r²SCAN, with Bader's analysis of the density", "program": "our DFT code", "known_error": "In our tests on over 100 crystals, our DFT code's and VASP's mean charges of an element differed by 0.01 e in the median, and by about 0.3 e at most, in perchlorates, where our DFT code's match a calculation with all the electrons."}, "notes": ["A Bader charge is not an oxidation state: in a salt it's usually smaller, and in an alloy it also counts how the atoms share the space.", "Our own script averages the atoms' charges, and gives any maximum of the density on a bond between two like atoms of a non-metal or metalloid to those atoms.", "The remaining notes are on the crystal's structure and ground state.", "r²SCAN can choose the wrong magnetic order, or give one to a crystal that really has none."], "caution": "The crystal's structure or ground state is in some doubt; see the notes after the results.", "values": {"mean_charges_e": {"Cu": 1.34, "Se": 2.97, "O": -1.08}, "mean_basin_volumes_Å3": {"Cu": 9.3, "Se": 8.2, "O": 14.2}}, "structure": {"cell": {"a": 8.811, "b": 6.752, "c": 5.002}, "sites": [["Cu", "4a", 0, 0, 0], ["Se", "4c", 0.1848, 0.25, 0.4473], ["O", "4c", 0.1267, 0.25, 0.7553], ["O", "4c", 0.3773, 0.25, 0.4209], ["O", "8d", 0.1323, 0.0444, 0.2959]], "relaxed_in": "r²SCAN", "starting_structure": "a calculated one from the Materials Project"}, "ground_state": {"method": "r²SCAN", "program": "our DFT code", "energy_above_hull_meV_per_atom": 0, "magnetic_order": "antiferromagnetic"}, "notes_on_the_results": {"notes": ["The remaining notes are on the crystal's structure and ground state.", "Without a U, the gap in r²SCAN of a compound with moments on an open d shell can be several times too narrow."]}, "run_times": {"this_property": ["Our DFT code, r²SCAN single point with Bader charges (24 atoms, 120 k-points, spin-polarised): 44 s on 16 vCPUs (AMD EPYC)."]}}